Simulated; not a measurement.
{"molecule": "VH2", "what": "The cross section and rate for the ionisation of vanadium dihydride by electrons, with its polarisability, in the gas", "formula": "H2V", "about": "Each species is calculated as one molecule in vacuum, in its lowest form found. Molecules are chosen to fill series, and some have never been made.", "series": ["The ions of MH2, in the gas", "The ions of VX2, in the gas", "The ions of VHₙ, in the gas"], "method": {"structure": "The lowest form found of the neutral, a quartet, from starts that the learned potential OrbMol-v2 proposed. It was relaxed in ωB97X-D3(BJ), in PySCF.", "cross_section": "The binary-encounter-Bethe (BEB) model of Kim and Rudd (Phys. Rev. A 50, 3954), a formula with no fitted constant, on the binding and kinetic energies of Hartree–Fock orbitals from PySCF 2.15.1. Those are in def2-TZVP. The level with the largest share (99%) of the orbital that ωB97X-D3(BJ)'s ion lacks is moved to ωB97M-V's vertical ionisation energy, as is any that lies above that, and the others keep Hartree–Fock's energies, which are often too deep. The rates depend strongly on those levels, so they're rougher than the peak. It's the total over all the ions that a collision gives, but leaves out excitation followed by autoionisation. Orbitals of like energies are listed together. Atoms beyond Ne have that basis uncontracted, and SBKJC core potentials, after Huo and Kim (Chem. Phys. Lett. 319, 576). Ionisation from those cores is left out.", "on_G₀W₀'s_levels": "The same sum, on ωB97X-D3(BJ)'s orbitals in that basis, with their binding energies from PySCF's G₀W₀ (density-fitted, by analytic continuation), and with no level moved. Each estimates a band of the photoelectron spectrum, without spin–orbit coupling, though beyond about 20 eV a real band often breaks up into satellites. Levels that DFT puts deeper than 40 eV only keep DFT's energies, and are marked so. A level's make-up is Löwdin's, in the free atoms' orbitals. Each spin has levels of its own, which only roughly stand for the ion's multiplets.", "dipole_and_polarisability": "ωB97M-V without its VV10 term, in PySCF, with all electrons in x2c-TZVPPall and diffuse functions. The polarisability is the electronic part alone, from the dipole in small static fields."}, "checks_against_measurements": ["On 1 measured peak cross section of a transition metal's compound, BEB on Hartree–Fock's levels is off by 0.30 Å² (2.0%), but that is too few to judge. BEB on G₀W₀'s levels is off by 9.7%.", "The rates, and the cross sections away from the peak, aren't checked.", "On 23 measured first photoelectron bands of transition metals' compounds (mostly closed shells), G₀W₀ is off by a mean of 0.25 eV (2.6%) and at most 0.7 eV, which passes the limit of 5% that was set beforehand. Their deeper levels aren't checked.", "On 16 measured polarisabilities (of hydrides, halides, three metallocenes and OsO4), ωB97M-V is off by a mean of 0.31 Å³ (3.6%), which passes the limit of 6% that was set beforehand, as do its trends. It had no case like this one, so this counts as unchecked."], "doubts": ["Some of these results are doubtful; see the notes after them."], "vertical_ionisation_energy_eV": {"ωB97M-V": 8.27, "PBE0-D3(BJ)": 8.26, "r²SCAN-D4": 8.24, "B2GP-PLYP-D3(BJ)": 8.31, "CCSD(T)": 8.24}, "Hartree–Fock_orbitals_[binding_eV,kinetic_eV,electrons]": [[9.7, 18.2, 1], [9.7, 21.2, 1], [10.5, 32.9, 1], [10.9, 14.3, 1], [12.7, 99.3, 1], [12.7, 123.5, 1, "moved to the ionisation energy"], [12.9, 125.7, 1], [50.6, 73.5, 3], [58.0, 74.3, 3], [83.8, 40.5, 1], [89.8, 40.7, 1]], "BEB_cross_section_Å²": {"10 eV": 0.126, "12 eV": 0.763, "15 eV": 1.84, "20 eV": 3.19, "30 eV": 4.6, "50 eV": 5.36, "70 eV": 5.4, "100 eV": 5.13, "200 eV": 4.05, "500 eV": 2.43, "1000 eV": 1.49}, "its_peak": {"eV": 62, "Å²": 5.42}, "BEB_rate_coefficient_for_Maxwellian_electrons_m³_per_s": {"kT = 2 eV": {"value": 3.5e-16, "with_the_methods'_highest_and_lowest_ionisation_energies": [3.4e-16, 3.5e-16]}, "kT = 3 eV": {"value": 2.3e-15, "with_the_methods'_highest_and_lowest_ionisation_energies": [2.3e-15, 2.3e-15]}, "kT = 5 eV": {"value": 1.2e-14, "with_the_methods'_highest_and_lowest_ionisation_energies": [1.2e-14, 1.2e-14]}, "kT = 10 eV": {"value": 5e-14, "with_the_methods'_highest_and_lowest_ionisation_energies": [5e-14, 5e-14]}}, "on_G₀W₀'s_levels": {"G₀W₀_levels_[binding_eV,kinetic_eV,electrons,make-up]": [[8.6, 95.0, 1, "75% V 3d"], [9.2, 122.2, 2, "98% V 3d"], [9.4, 23.9, 1, "82% H 1s"], [9.6, 31.7, 1, "74% H 1s, 23% V 3d"], [10.5, 16.9, 1, "61% H 1s, 29% V 4s"], [10.8, 33.9, 1, "51% H 1s, 26% V 3d"], [45.6, 73.2, 3, "100% V 3p", "DFT's"], [49.1, 74.0, 3, "100% V 3p", "DFT's"], [73.3, 40.3, 1, "99% V 3s", "DFT's"], [76.5, 40.6, 1, "99% V 3s", "DFT's"]], "BEB_cross_section_Å²": {"10 eV": 0.191, "12 eV": 0.928, "15 eV": 2.05, "20 eV": 3.42, "30 eV": 4.87, "50 eV": 5.72, "70 eV": 5.83, "100 eV": 5.59, "200 eV": 4.48, "500 eV": 2.7, "1000 eV": 1.66}, "its_peak": {"eV": 66, "Å²": 5.83}, "BEB_rate_coefficient_for_Maxwellian_electrons_m³_per_s": {"kT = 2 eV": 4.1e-16, "kT = 3 eV": 2.6e-15, "kT = 5 eV": 1.3e-14, "kT = 10 eV": 5.4e-14}, "agreement": "Its first level, at 8.61 eV, is 4% above ωB97M-V's vertical ionisation energy. Its peak is 8% above that on Hartree–Fock's levels, and its rate at kT = 3 eV is 13% above theirs."}, "in_ωB97M-V": {"dipole_moment_D": 3.41, "mean_polarisability_Å³": 6.68}, "atoms_in_ωB97X-D3(BJ)_Å": "V 0.000 0.000 0.000; H -0.347 -1.680 0.106; H 1.346 0.753 0.757", "notes_on_the_results": {"doubts": ["In ωB97M-V, VH2⁺ at the neutral's structure is a mixture of spins (⟨S²⟩ is 2.17, against 2.00 for a pure triplet), and no energy is corrected for that."]}, "run_times": ["ωB97X-D3(BJ) relaxations of a neutral species, with its vibrations, and its single points in four functionals and with spin–orbit coupling, and its ions at that structure, its Hartree–Fock orbitals and its dipole in small fields, in PySCF (3 atoms): 192 s on 4 vCPUs (AMD EPYC).", "ωB97X-D3(BJ) single points of a neutral and its cation, with the neutral's Hartree–Fock orbitals and G0W0 levels, in PySCF (3 atoms): 31 s on 4 vCPUs (AMD EPYC)."]}